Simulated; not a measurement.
{"subject": "A step of wet etching: the Si–N bond of Si(OH)₃–N(SiH₃)₂, attacked in water by H₂SO₄, with 3 further water molecules", "context": "The cluster is a free molecule that stands for one site of silicon nitride, with no lattice to hold it. The etchant is met in hot sulfuric acid. Clusters and etchants are crossed systematically, so this needn't be a workable etch, and one step's rate isn't a film's etch rate.", "cluster_smiles": "O[Si:1](O)(O)[N:2]([SiH3])[SiH3]", "etchant_smiles": "[OH:3]S(O)(=O)=O", "numbered_atoms": "1 is the centre, 2 leaves it, and 3 or an atom like it attacks. Protons on N, O, S and halogens are free to move, so the names are of the starting forms.", "total_charge": 0, "method": {"search": "A learned potential (OrbMol-v2), with a correction for the solvent that we fitted to DFT, searched at random for the complexes, intermediates and saddles, with protons passing directly or by way of the other molecules. It kept only paths on which the named etchant breaks the named bond, though a water may bind the centre too, and which leave the cluster's other bonds whole. So an attack by another of the molecules, on another bond or on a capping group may be faster. Most of that search ran on a quicker network that we taught to copy the potential, which then refined the lowest. All structures are closed shells, so no path by way of radicals, or of the solid's own electrons and holes, was searched.", "structures_and_vibrations": "B3LYP-D4 in PySCF, in a C-PCM continuum of water with SMD's radii (but at least 2 Å for metals), then converged the lowest candidates, followed each saddle downhill to both its ends by relaxations in short steps, and gave the vibrations, by differences of its forces. Its basis is def2-SVP on H to F, and def2-TZVP on heavier atoms without the main groups' f functions, with diffuse functions on N, chalcogens and halogens. Every structure, vibration and energy here is from DFT or beyond. ", "energies": "Final energies are single points by PySCF, in the def2-TZVPD basis with density fitting, in SMD's continuum of water at 25 °C, with SMD18's radii for Br and I and at least 2 Å for each metal. Elements past Kr have def2's scalar-relativistic core potentials, and there is no other relativity, no spin–orbit coupling and no counterpoise correction. The second continuum is C-PCM, with 1.2 times the van der Waals radii (1.32 Å for H, and at least 2.4 Å for metals) and no surface tensions. The values in a vacuum are on the same structures. There most ions with two or more negative charges don't bind their last electrons, which only the basis holds in. CCSD(T) is a composite estimate of its basis limit in a vacuum, with ωB97M-V's solvation energy added: Hartree–Fock in quadruple zeta, MP2's correlation extrapolated from triple and quadruple zeta (both by PySCF), and Psi4's DLPNO-CCSD(T) less its local MP2 in triple zeta, with its normal cut-offs, but for a tight one on pairs and looser ones on triples. The bases are jun-cc-pV(n+d)Z for H, B to F and Al to Cl, cc-pwCVnZ for the d block, and aug-cc-pwCVnZ less its highest diffuse shell for the heavier p block, with core potentials from Cu on. The d block's outer cores and the heavier p block's d shells are correlated, and other cores are frozen. On 14 small reactions of ours, the local approximation was 0.014 eV (0.6% of their mean size) from canonical CCSD(T) on average, and at most 0.04 eV (3%), and bound every complex a little too weakly.", "charges_and_bond_orders": "Charges, Wiberg's bond orders (both in intrinsic atomic orbitals) and frontier levels are ωB97M-V's in SMD. Atoms are numbered by their lines in that point's own structure, and angles are in degrees.", "free_energies": "A free energy adds to each method's energy the zero-point and thermal terms of a rigid rotor and harmonic oscillator, with Grimme's free-rotor entropy for soft modes, at 1 mol/L. Each state is the lowest arrangement that was found for it, with no symmetry number or entropy of conformers, so values are for one bond. Changes of conformer and of hydrogen bonds, the moves of protons away from an intermediate's centre or within the reactants' and products' complexes, and a metal's uptake of water are all taken to be fast.", "barriers_and_rates": "The barrier is the largest rise in free energy along the path, from the separate reactants, their complex, or any intermediate that is reached before that rise's top. B3LYP-D4, with estimated thermal terms, judges which minima off the path are so reached. But where such a minimum seemed deep enough to raise the barrier, and its way in lay within about 30 kJ/mol of that top, ωB97M-V at 25 °C settles it for all methods. Every method's barrier is along the path that is lowest by ωB97M-V, which needn't be its own lowest. Rates are Eyring's, with no tunnelling or recrossing. The continuum is that of pure water at 25 °C at every temperature, which is a rough stand-in for a hot or concentrated bath, and its own entropy is counted in the energy. Bringing molecules together costs a gas's entropy here, so a barrier from the separate reactants probably grows too fast with temperature, by roughly 15 kJ/mol in 100 K, and these rates give no reliable activation energy."}, "known_errors": "These calculations missed their check against measurements, in every method. On 31 measured rates of molecules in water, ωB97M-V's barriers are 13 kJ/mol (17%) off on average, which is over a hundredfold in rate. It orders 49 of 53 clearly different pairs of molecules' rates rightly, but its differences are about as far off as the measured ones are large. Against 19 etch rates of Si, Ge and their compounds, each taken as one site's barrier, it's 27 kJ/mol (30%) off, and orders only 16 of 21 clear pairs rightly, so it doesn't predict selectivities. Its 22 activation energies are 30 kJ/mol (51%) too low on average. No molecule tested an oxidation, fluoride's attack on Si, or any bond of Si or Ge but Si–O, and nothing tested HfO₂, ZrO₂, a low-k film or any III–V compound but AlN. For Si–N bonds, ωB97M-V's barriers are 38 kJ/mol (40%) too low on average against six etch rates of silicon nitride, and they wrongly make it faster than silica in dilute HF. In our own tests, three new searches in place of the one, with an earlier and less thorough way of following them up, moved 102 barriers by 4 kJ/mol (6%) on average, 13 of them by over 10, and by at most 26. Converging and vibrating the structures again in a triple-zeta basis on every atom moved 21 smaller cases' barriers by 1.2 kJ/mol (1.4%) on average, and by at most 4. The forces leave out the grid's response. Adding it, on a finer grid, moved 34 structures' free energies by 0.3 kJ/mol on average (0.4% of a typical barrier), and by at most 3.", "separate_reactants": {"about": "The zero of every level is the cluster alone at 1 mol/L, and the etchant together with its waters at 1 mol/L, each in the continuum. That leaves out the coming together of HSO₄⁻ and H₃O⁺ from a dilute bath, whose free energy is +21 kJ/mol by ωB97M-V at 1 mol/L, from three waters round each.", "cluster": {"centre": "Si2", "centre's_charge": 1.9, "centre's_neighbours": [{"atoms": "Si2–N5", "group": "N(Si)(Si), which leaves", "length_ang": 1.715, "bond_order": 0.74, "charge": -1.35, "hydrogen_bonds_accepted": 0}, {"atoms": "Si2–O1", "group": "OH", "length_ang": 1.641, "bond_order": 0.75, "charge": -0.9, "hydrogen_bonds_accepted": 0, "angle_from_the_leaving_atom": 103}, {"atoms": "Si2–O3", "group": "OH", "length_ang": 1.64, "bond_order": 0.75, "charge": -0.91, "hydrogen_bonds_accepted": 0, "angle_from_the_leaving_atom": 114}, {"atoms": "Si2–O4", "group": "OH", "length_ang": 1.64, "bond_order": 0.75, "charge": -0.91, "hydrogen_bonds_accepted": 0, "angle_from_the_leaving_atom": 114}], "highest_filled_eV": -9.952, "lowest_empty_eV": 0.668}, "etchant_with_its_waters": {"molecules": "HSO₄⁻ + H₃O⁺ + 2 H₂O", "highest_filled_eV": -10.471, "imaginary_modes_counted_as_real_per_cm": ["7i"]}}, "mechanism": "associative: the centre takes a new group, and the bond breaks afterwards", "lowest_path_found": [{"point": "the reactants' complex", "molecules": "Si₃H₉NO₃ + HSO₄⁻ + H₃O⁺ + 2 H₂O", "free_energy_at_25_C_kJ_per_mol": {"ωB97M-V": 11.8, "PBE0-D3(BJ)": 5.1, "r²SCAN-D4": 7.7, "LC-ωPBE-D3(BJ)": 11.4, "ωB97M-V in C-PCM": 6.3}, "energy_without_thermal_terms_by_ωB97M-V_kJ_per_mol": -55.3, "centre": "Si2", "centre's_charge": 1.88, "centre's_neighbours": [{"atoms": "Si2–N5", "group": "N(Si)(Si), which leaves", "length_ang": 1.712, "bond_order": 0.76, "charge": -1.34, "hydrogen_bonds_accepted": 0}, {"atoms": "Si2–O1", "group": "OH", "length_ang": 1.636, "bond_order": 0.77, "charge": -0.9, "hydrogen_bonds_accepted": 0, "angle_from_the_leaving_atom": 115}, {"atoms": "Si2–O3", "group": "OH", "length_ang": 1.649, "bond_order": 0.71, "charge": -0.87, "hydrogen_bonds_accepted": 1, "angle_from_the_leaving_atom": 105}, {"atoms": "Si2–O4", "group": "OH", "length_ang": 1.64, "bond_order": 0.73, "charge": -0.89, "hydrogen_bonds_accepted": 1, "angle_from_the_leaving_atom": 113}]}, {"point": "saddle 1", "what": "Between the two ends of its descents, Si2–O11 forms and H30 moves from O10 to O14.", "unstable_mode_per_cm": "81i", "that_mode_mostly_changes": ["Si2–O11"], "free_energy_at_25_C_kJ_per_mol": {"ωB97M-V": 41.8, "PBE0-D3(BJ)": 46.4, "r²SCAN-D4": 45.8, "LC-ωPBE-D3(BJ)": 43.3, "ωB97M-V in C-PCM": 28.2}, "energy_without_thermal_terms_by_ωB97M-V_kJ_per_mol": -29.0, "centre": "Si2", "centre's_charge": 1.85, "centre's_neighbours": [{"atoms": "Si2–N5", "group": "NH(Si)(Si), which leaves", "length_ang": 1.864, "bond_order": 0.52, "charge": -1.11, "hydrogen_bonds_accepted": 0}, {"atoms": "Si2–O1", "group": "OH", "length_ang": 1.634, "bond_order": 0.77, "charge": -0.89, "hydrogen_bonds_accepted": 0, "angle_from_the_leaving_atom": 95}, {"atoms": "Si2–O3", "group": "OH", "length_ang": 1.634, "bond_order": 0.76, "charge": -0.89, "hydrogen_bonds_accepted": 0, "angle_from_the_leaving_atom": 95}, {"atoms": "Si2–O4", "group": "OH", "length_ang": 1.636, "bond_order": 0.74, "charge": -0.88, "hydrogen_bonds_accepted": 1, "angle_from_the_leaving_atom": 95}, {"atoms": "Si2–O11", "group": "O(S)", "length_ang": 2.245, "bond_order": 0.24, "charge": -0.97, "hydrogen_bonds_accepted": 0, "angle_from_the_leaving_atom": 177}], "other_changing_bonds": [{"atoms": "O10–H30", "length_ang": 1.039, "bond_order": 0.64}, {"atoms": "O14–H30", "length_ang": 1.506, "bond_order": 0.2}]}, {"point": "intermediate 1", "what": "an adduct", "molecules": "Si₃H₁₀NSO₇⁻ + H₃O⁺ + 2 H₂O", "free_energy_at_25_C_kJ_per_mol": {"ωB97M-V": 25.1, "PBE0-D3(BJ)": 28.6, "r²SCAN-D4": 26.8, "LC-ωPBE-D3(BJ)": 23.9, "ωB97M-V in C-PCM": 24.4}, "energy_without_thermal_terms_by_ωB97M-V_kJ_per_mol": -55.1, "centre": "Si2", "centre's_charge": 1.83, "centre's_neighbours": [{"atoms": "Si2–N5", "group": "NH(Si)(Si), which leaves", "length_ang": 1.986, "bond_order": 0.41, "charge": -1.1, "hydrogen_bonds_accepted": 0}, {"atoms": "Si2–O1", "group": "OH", "length_ang": 1.68, "bond_order": 0.66, "charge": -0.86, "hydrogen_bonds_accepted": 1, "angle_from_the_leaving_atom": 88}, {"atoms": "Si2–O3", "group": "OH", "length_ang": 1.656, "bond_order": 0.72, "charge": -0.89, "hydrogen_bonds_accepted": 0, "angle_from_the_leaving_atom": 86}, {"atoms": "Si2–O4", "group": "OH", "length_ang": 1.656, "bond_order": 0.73, "charge": -0.91, "hydrogen_bonds_accepted": 0, "angle_from_the_leaving_atom": 88}, {"atoms": "Si2–O11", "group": "O(S)", "length_ang": 1.813, "bond_order": 0.52, "charge": -0.95, "hydrogen_bonds_accepted": 0, "angle_from_the_leaving_atom": 176}]}, {"point": "saddle 2", "what": "Between the two ends of its descents, Si2–N5 breaks.", "unstable_mode_per_cm": "177i", "that_mode_mostly_changes": ["Si2–N5"], "free_energy_at_25_C_kJ_per_mol": {"ωB97M-V": 32.8, "PBE0-D3(BJ)": 36.5, "r²SCAN-D4": 34.0, "LC-ωPBE-D3(BJ)": 36.5, "ωB97M-V in C-PCM": 28.4}, "energy_without_thermal_terms_by_ωB97M-V_kJ_per_mol": -40.5, "centre": "Si2", "centre's_charge": 1.89, "centre's_neighbours": [{"atoms": "Si2–N5", "group": "NH(Si)(Si), which leaves", "length_ang": 2.436, "bond_order": 0.18, "charge": -1.14, "hydrogen_bonds_accepted": 0}, {"atoms": "Si2–O1", "group": "OH", "length_ang": 1.65, "bond_order": 0.71, "charge": -0.88, "hydrogen_bonds_accepted": 1, "angle_from_the_leaving_atom": 81}, {"atoms": "Si2–O3", "group": "OH", "length_ang": 1.641, "bond_order": 0.75, "charge": -0.9, "hydrogen_bonds_accepted": 0, "angle_from_the_leaving_atom": 80}, {"atoms": "Si2–O4", "group": "OH", "length_ang": 1.624, "bond_order": 0.77, "charge": -0.9, "hydrogen_bonds_accepted": 0, "angle_from_the_leaving_atom": 81}, {"atoms": "Si2–O11", "group": "O(S)", "length_ang": 1.737, "bond_order": 0.58, "charge": -0.95, "hydrogen_bonds_accepted": 0, "angle_from_the_leaving_atom": 179}]}, {"point": "the products' complex", "molecules": "SiH₃SO₇⁻ + Si₂H₇N + H₃O⁺ + 2 H₂O", "free_energy_at_25_C_kJ_per_mol": {"ωB97M-V": 2.4, "PBE0-D3(BJ)": -3.2, "r²SCAN-D4": -5.6, "LC-ωPBE-D3(BJ)": 4.2, "ωB97M-V in C-PCM": -0.8}, "energy_without_thermal_terms_by_ωB97M-V_kJ_per_mol": -67.5, "centre": "Si2", "centre's_charge": 1.95, "centre's_neighbours": [{"atoms": "Si2–N5", "group": "NH(Si)(Si), which leaves", "length_ang": 3.781, "bond_order": 0, "charge": -1.16, "hydrogen_bonds_accepted": 1}, {"atoms": "Si2–O1", "group": "OH", "length_ang": 1.614, "bond_order": 0.8, "charge": -0.92, "hydrogen_bonds_accepted": 0}, {"atoms": "Si2–O3", "group": "OH", "length_ang": 1.621, "bond_order": 0.78, "charge": -0.9, "hydrogen_bonds_accepted": 0}, {"atoms": "Si2–O4", "group": "OH", "length_ang": 1.636, "bond_order": 0.73, "charge": -0.88, "hydrogen_bonds_accepted": 1}, {"atoms": "Si2–O11", "group": "O(S)", "length_ang": 1.669, "bond_order": 0.65, "charge": -0.95, "hydrogen_bonds_accepted": 0}]}], "barrier": {"at_25_C_kJ_per_mol": {"ωB97M-V": 41.8, "PBE0-D3(BJ)": 46.4, "r²SCAN-D4": 45.8, "LC-ωPBE-D3(BJ)": 43.3, "ωB97M-V in C-PCM": 28.4}, "range_over_the_methods_kJ_per_mol": 18.0, "that_range_as_percent_of_ωB97M-V's_barrier": 43, "by_ωB97M-V_it_runs": "from the separate reactants to saddle 1", "its_parts_by_ωB97M-V_kJ_per_mol": {"energy_in_a_vacuum": -136.1, "the_continuum": 107.1, "zero_point_energy": 11.3, "thermal_enthalpy": -1.0, "minus_T_times_entropy": 60.4}, "the_same_rise_by_the_structures'_B3LYP-D4_kJ_per_mol": 44.9}, "rates": [{"celsius": 25, "barrier_by_ωB97M-V_kJ_per_mol": 41.8, "log10_of_the_rate_per_second_with_1_mol_per_L_of_etchant_with_its_parts_together": {"ωB97M-V": 5.5, "PBE0-D3(BJ)": 4.7, "r²SCAN-D4": 4.8, "LC-ωPBE-D3(BJ)": 5.2, "ωB97M-V in C-PCM": 7.8}}, {"celsius": 80, "barrier_by_ωB97M-V_kJ_per_mol": 53.1, "log10_of_the_rate_per_second_with_1_mol_per_L_of_etchant_with_its_parts_together": {"ωB97M-V": 5.0, "PBE0-D3(BJ)": 4.3, "r²SCAN-D4": 4.4, "LC-ωPBE-D3(BJ)": 4.8, "ωB97M-V in C-PCM": 6.9}}, {"celsius": 160, "barrier_by_ωB97M-V_kJ_per_mol": 69.4, "log10_of_the_rate_per_second_with_1_mol_per_L_of_etchant_with_its_parts_together": {"ωB97M-V": 4.6, "PBE0-D3(BJ)": 4.0, "r²SCAN-D4": 4.1, "LC-ωPBE-D3(BJ)": 4.4, "ωB97M-V in C-PCM": 6.1}}], "net_reaction": {"about": "That bond's reaction with the neutral reagent, between separate molecules in the continuum with no explicit water, each at 1 mol/L but for water, which is pure. Against eight measured equilibria, ωB97M-V's net reactions are 28 kJ/mol (109%) too favourable for the four in which HF replaces a borate's OH, and 6 (47%) off on average for the rest.", "smiles": "O=S(=O)(O)O + O[Si](O)(O)N([SiH3])[SiH3] >> O=S(=O)(O)O[Si](O)(O)O + [SiH3]N[SiH3]", "free_energy_at_25_C_kJ_per_mol": {"ωB97M-V": -25.3, "PBE0-D3(BJ)": -22.9, "r²SCAN-D4": -28.0, "LC-ωPBE-D3(BJ)": -21.3, "CCSD(T)": -26.3, "ωB97M-V in C-PCM": -27.7}, "energy_without_thermal_terms_by_ωB97M-V_kJ_per_mol": -23.3}, "starts_in_the_search": 9474, "series": ["Si–N(SiH₃)₂, with NH₂ or OH on the centre, in which what changes is the number of OH groups on the centre", "Si(OH)₃ bound to N, in which what changes is the group that leaves", "Si(OH)₃ bound to SiH₃ through a bridge, in which what changes is the bridge", "Si(OH)₃–N(SiH₃)₂ with each etchant"], "structures_ang": {"the separate cluster": ["O 1.370 1.654 0.759", "Si 0.498 1.068 -0.501", "O 1.405 0.837 -1.848", "O -0.605 2.141 -1.068", "N -0.192 -0.372 0.126", "Si 0.093 -0.876 1.779", "Si -1.209 -1.384 -0.876", "H 1.863 2.482 0.658", "H 2.133 0.199 -1.802", "H -1.312 2.427 -0.471", "H 1.529 -1.132 2.041", "H -0.408 0.120 2.756", "H -0.659 -2.144 1.958", "H -0.630 -2.744 -1.007", "H -2.565 -1.513 -0.288", "H -1.310 -0.761 -2.216"], "the reactants' complex": ["O 1.574 -1.906 0.014", "Si 0.471 -0.850 -0.573", "O 0.881 0.711 -0.237", "O -0.888 -1.280 0.240", "N 0.275 -0.893 -2.273", "Si 0.844 0.424 -3.279", "Si -0.476 -2.270 -3.054", "O -1.704 2.177 2.019", "S -2.200 2.164 0.634", "O -0.979 2.603 -0.287", "O -2.586 0.816 0.204", "O -3.205 3.174 0.386", "O -0.012 0.682 3.289", "O 2.263 1.121 2.048", "O -0.590 -1.746 2.908", "H 2.422 -1.994 -0.444", "H 1.439 0.890 0.564", "H -1.429 -2.000 3.324", "H 0.091 1.675 -3.035", "H 2.289 0.680 -3.069", "H 0.623 0.000 -4.685", "H 0.415 -2.816 -4.106", "H -0.723 -3.310 -2.029", "H -1.762 -1.886 -3.687", "H -1.596 -0.588 0.252", "H -0.246 1.914 -0.275", "H -0.680 1.233 2.763", "H 0.892 0.837 2.869", "H 2.643 2.003 2.198", "H 2.981 0.490 2.221", "H -0.260 -0.326 3.169", "H -0.765 -1.727 1.934"], "saddle 1": ["O -0.499 -0.159 1.534", "Si -0.296 -0.919 0.101", "O -0.842 -2.446 -0.093", "O 0.806 -0.325 -0.953", "N -1.761 -0.114 -0.723", "Si -3.378 -0.752 -0.172", "Si -1.629 -0.036 -2.545", "O 3.519 -3.138 1.277", "S 2.875 -1.878 0.993", "O 3.407 -0.892 2.088", "O 1.399 -1.938 1.163", "O 3.198 -1.304 -0.318", "O -1.493 2.585 -0.013", "O 2.433 1.456 2.088", "O 1.270 2.322 -0.232", "H 0.143 -0.366 2.229", "H -0.299 -3.160 0.273", "H 1.738 -0.656 -0.895", "H -4.331 0.361 -0.359", "H -3.275 -1.146 1.243", "H -3.709 -1.889 -1.051", "H -0.766 1.103 -2.894", "H -1.120 -1.334 -3.020", "H -3.013 0.186 -3.020", "H -0.515 2.667 -0.103", "H 1.186 1.458 -0.692", "H -1.861 3.171 -0.693", "H 1.717 1.504 2.741", "H 2.040 1.796 1.244", "H 2.982 0.054 2.037", "H -1.722 0.901 -0.417", "H 1.797 2.887 -0.818"], "intermediate 1": ["O 1.057 0.187 -0.973", "Si 0.208 -1.142 -0.394", "O -0.274 -2.365 -1.400", "O -0.315 -1.028 1.173", "N -1.457 -0.210 -0.945", "Si -2.915 -1.281 -0.880", "Si -1.314 0.684 -2.514", "O 3.832 -2.738 0.938", "S 2.948 -1.591 0.829", "O 2.425 -1.146 2.139", "O 1.709 -2.073 0.012", "O 3.526 -0.469 0.075", "O -1.808 2.057 0.947", "O 1.952 1.478 2.624", "O 0.753 2.303 0.573", "H 2.033 0.100 -0.903", "H 0.307 -3.140 -1.429", "H 0.369 -1.242 1.832", "H -4.066 -0.393 -0.603", "H -2.766 -2.277 0.194", "H -3.071 -1.909 -2.206", "H -0.728 2.009 -2.249", "H -0.522 -0.124 -3.457", "H -2.695 0.842 -3.030", "H -2.380 2.790 0.665", "H -0.241 2.300 0.777", "H -2.083 1.844 1.853", "H 2.798 1.931 2.772", "H 1.261 1.995 1.440", "H 2.180 0.527 2.457", "H -1.602 0.523 -0.222", "H 0.882 1.557 -0.094"], "saddle 2": ["O 0.509 0.036 -1.257", "Si -0.226 -1.029 -0.234", "O -0.815 -2.418 -0.881", "O -1.028 -0.405 1.033", "N -2.191 -0.175 -1.392", "Si -1.822 -0.036 -3.114", "Si -2.802 1.253 -0.549", "O 2.996 -3.230 0.416", "S 2.678 -1.828 0.232", "O 3.397 -0.960 1.183", "O 1.158 -1.657 0.608", "O 2.821 -1.364 -1.151", "O 0.289 0.179 3.365", "O 2.279 1.218 2.021", "O 1.278 2.370 -0.005", "H 1.418 -0.259 -1.494", "H -0.331 -3.226 -0.651", "H -0.541 -0.249 1.876", "H -3.078 -0.132 -3.904", "H -0.908 -1.106 -3.559", "H -1.230 1.302 -3.333", "H -3.581 0.841 0.635", "H -1.681 2.147 -0.195", "H -3.703 2.011 -1.461", "H 0.568 -0.580 3.904", "H 0.505 2.912 0.223", "H -0.202 0.761 3.969", "H 1.518 0.874 2.592", "H 1.861 1.717 1.208", "H 2.752 0.390 1.668", "H -2.807 -0.977 -1.216", "H 0.920 1.620 -0.536"], "the products' complex": ["O 1.074 2.918 -1.076", "Si 0.187 1.633 -1.488", "O -0.622 2.071 -2.823", "O -0.759 1.204 -0.224", "N -1.711 -1.387 -0.236", "Si -2.366 -1.719 -1.823", "Si -2.560 -1.621 1.277", "O 1.273 -1.536 -0.331", "S 2.121 -0.680 -1.165", "O 3.009 0.168 -0.380", "O 1.109 0.312 -1.923", "O 2.772 -1.390 -2.244", "O 0.316 1.283 2.199", "O 2.471 2.340 1.224", "O 0.870 -1.168 2.343", "H 1.607 2.889 -0.247", "H -1.139 1.414 -3.315", "H -1.204 0.304 -0.237", "H -3.780 -1.279 -1.831", "H -2.297 -3.158 -2.185", "H -1.590 -0.946 -2.824", "H -2.219 -0.536 2.226", "H -4.011 -1.578 0.977", "H -2.221 -2.923 1.902", "H -0.199 1.314 1.335", "H 1.099 -1.363 1.403", "H 0.556 0.271 2.329", "H 1.190 1.752 1.979", "H 2.897 1.562 0.800", "H 3.165 2.838 1.683", "H -0.710 -1.628 -0.180", "H 1.670 -1.360 2.857"]}, "run_times": ["search by a learned potential (OrbMol-v2) plus a model of solvation (32 atoms): 1,040 s on 32 vCPUs (AMD EPYC).", "convergence of saddles, with the descents to their ends, by B3LYP-D4 in C-PCM water, in PySCF, 2 runs (32 atoms): 1,045 to 1,404 s each on 16 vCPUs (AMD EPYC, Intel Xeon).", "relaxation of the lowest candidates by B3LYP-D4 in C-PCM water, in PySCF, 3 runs (32 atoms): 696 to 933 s each on 16 vCPUs (AMD EPYC, Intel Xeon).", "vibrations by B3LYP-D4 in C-PCM water, in PySCF, 5 runs (32 atoms): 1,121 to 1,428 s each on 32 vCPUs (AMD EPYC, Intel Xeon).", "search by a learned potential (OrbMol-v2) plus a model of solvation, 3 runs (13 to 16 atoms): 52 to 403 s each on 16 vCPUs (AMD EPYC).", "relaxation of the lowest candidates by B3LYP-D4 in C-PCM water, in PySCF, 5 runs (7 to 16 atoms): 51 to 279 s each on 4 vCPUs (AMD EPYC, Intel Xeon).", "vibrations by B3LYP-D4 in C-PCM water, in PySCF, 3 runs (13 to 16 atoms): 125 to 222 s each on 16 vCPUs (AMD EPYC, Intel Xeon).", "search by a learned potential (OrbMol-v2) plus a model of solvation, 2 runs (7 to 10 atoms): 133 to 141 s each on 4 vCPUs (AMD EPYC).", "vibrations by B3LYP-D4 in C-PCM water, in PySCF, 2 runs (7 to 10 atoms): 86 s each on 4 vCPUs (AMD EPYC).", "def2-TZVPD single points in PySCF, in four functionals in SMD water, and in ωB97M-V also in C-PCM and a vacuum, 5 runs (32 atoms): 946 to 1,271 s each on 8 vCPUs (AMD EPYC, Intel Xeon).", "def2-TZVPD single points in PySCF, in four functionals in SMD water, and in ωB97M-V also in C-PCM and a vacuum, 5 runs (7 to 16 atoms): 83 to 285 s each on 4 vCPUs (AMD EPYC)."]}